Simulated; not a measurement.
{"series": "Ions by the loss of H from TiHClₙ, in the gas", "what_changes": "the number of Cl ligands, n", "about": "These values are gathered from the members' own records, and the series may have further members that aren't given here. A pair of members is compared in the methods that have both. The methods disagree on it if two put it in opposite orders, each by more than any stated margin, and it's otherwise too close to tell if one is within that margin. Signs are counted likewise. A percentage is null where the mean size is within the margin. Agreement between methods doesn't show that they're right.", "quantities": [{"quantity": "the threshold at 0 K of dissociative attachment, with the electron on what is lost, in eV", "methods_and_checks": ["A threshold is the least energy that an electron has to bring for the parts at rest, with no barrier or resonance calculated, and a negative one means that the step gives out energy. Single points in PySCF, in a triple-zeta basis with diffuse functions (quadruple zeta for CCSD(T)), on ωB97X-D3(BJ) structures, with a shared spin–orbit shift and, unless the value is vertical, zero-point energy. A member may never have been made. Each ion has the lowest form that any start reached. Other isomers weren't searched for, and may lie lower. Thresholds of attachment aren't checked against measurements."], "members": [{"member": "e⁻ + TiH → Ti + H⁻", "note": "The methods disagree on the spin of Ti: the quintet is lower in r²SCAN-D4, by up to 0.37 eV. The relaxed Ti is taken as the triplet in every method.", "ωB97M-V": 1.51, "PBE0-D3(BJ)": 1.97, "r²SCAN-D4": 2.31, "B2GP-PLYP-D3(BJ)": 1.59, "CCSD(T)": 1.38}, {"member": "e⁻ + TiHCl → TiCl + H⁻", "ωB97M-V": 2.08, "PBE0-D3(BJ)": 2.06, "r²SCAN-D4": 2.0, "B2GP-PLYP-D3(BJ)": 2.24, "CCSD(T)": 2.16}, {"member": "e⁻ + TiHCl2 → TiCl2 + H⁻", "ωB97M-V": 1.65, "PBE0-D3(BJ)": 1.75, "r²SCAN-D4": 1.82, "B2GP-PLYP-D3(BJ)": 1.83, "CCSD(T)": 1.79}, {"member": "e⁻ + TiHCl3 → TiCl3 + H⁻", "ωB97M-V": 1.25, "PBE0-D3(BJ)": 1.41, "r²SCAN-D4": 1.59, "B2GP-PLYP-D3(BJ)": 1.65, "CCSD(T)": 1.54}], "agreement": {"margin": 0.05, "all methods": {"on_each_member's_sign": {"agree": 4, "disagree": 0}, "on_each_pair's_order": {"agree": 3, "disagree": 3}}, "PBE0-D3(BJ) against ωB97M-V": {"on_each_member's_sign": {"agree": 4, "disagree": 0}, "on_each_pair's_order": {"agree": 5, "disagree": 1}, "mean_difference": 0.175, "mean_absolute_difference_as_percent_of_the_mean_size": 11.4, "mean_absolute_difference_in_changes_between_members_as_percent_of_their_mean_size": 57.0}, "r²SCAN-D4 against ωB97M-V": {"on_each_member's_sign": {"agree": 4, "disagree": 0}, "on_each_pair's_order": {"agree": 4, "disagree": 2}, "mean_difference": 0.308, "mean_absolute_difference_as_percent_of_the_mean_size": 21.4, "mean_absolute_difference_in_changes_between_members_as_percent_of_their_mean_size": 106.8}, "B2GP-PLYP-D3(BJ) against ωB97M-V": {"on_each_member's_sign": {"agree": 4, "disagree": 0}, "on_each_pair's_order": {"agree": 5, "disagree": 1}, "mean_difference": 0.205, "mean_absolute_difference_as_percent_of_the_mean_size": 12.6, "mean_absolute_difference_in_changes_between_members_as_percent_of_their_mean_size": 37.3}, "CCSD(T) against ωB97M-V": {"on_each_member's_sign": {"agree": 4, "disagree": 0}, "on_each_pair's_order": {"agree": 5, "disagree": 1}, "mean_difference": 0.095, "mean_absolute_difference_as_percent_of_the_mean_size": 9.9, "mean_absolute_difference_in_changes_between_members_as_percent_of_their_mean_size": 50.2}}}, {"quantity": "the threshold at 0 K of dissociative ionisation, in eV", "methods_and_checks": ["A threshold is the least energy that an electron has to bring for the parts at rest, with no barrier or resonance calculated, and a negative one means that the step gives out energy. Single points in PySCF, in a triple-zeta basis with diffuse functions (quadruple zeta for CCSD(T)), on ωB97X-D3(BJ) structures, with a shared spin–orbit shift and, unless the value is vertical, zero-point energy. A member may never have been made. Each ion has the lowest form that any start reached. Other isomers weren't searched for, and may lie lower. The check that follows covers only the members that are marked as within it. On 16 measured thresholds of dissociative ionisation (of halomethanes, three hydrides and three carbonyls), ωB97M-V is off by a mean of 0.25 eV (2.1%), which passes the limit of 3% that was set beforehand, as do its trends."], "members": [{"member": "e⁻ + TiH → Ti⁺ + H + 2 e⁻", "ωB97M-V": 8.87, "PBE0-D3(BJ)": 8.97, "r²SCAN-D4": 9.1, "B2GP-PLYP-D3(BJ)": 8.92, "CCSD(T)": 9.19}, {"member": "e⁻ + TiHCl → TiCl⁺ + H + 2 e⁻", "ωB97M-V": 9.76, "PBE0-D3(BJ)": 9.7, "r²SCAN-D4": 9.86, "B2GP-PLYP-D3(BJ)": 9.71, "CCSD(T)": 9.89}, {"member": "e⁻ + TiHCl3 → TiCl3⁺ + H + 2 e⁻", "ωB97M-V": 11.19, "PBE0-D3(BJ)": 10.97, "r²SCAN-D4": 10.93, "B2GP-PLYP-D3(BJ)": 10.92, "CCSD(T)": 11.11}], "agreement": {"margin": 0.05, "all methods": {"on_each_member's_sign": {"agree": 3, "disagree": 0}, "on_each_pair's_order": {"agree": 3, "disagree": 0}}, "PBE0-D3(BJ) against ωB97M-V": {"on_each_member's_sign": {"agree": 3, "disagree": 0}, "on_each_pair's_order": {"agree": 3, "disagree": 0}, "mean_difference": -0.06, "mean_absolute_difference_as_percent_of_the_mean_size": 1.3, "mean_absolute_difference_in_changes_between_members_as_percent_of_their_mean_size": 13.8}, "r²SCAN-D4 against ωB97M-V": {"on_each_member's_sign": {"agree": 3, "disagree": 0}, "on_each_pair's_order": {"agree": 3, "disagree": 0}, "mean_difference": 0.0233, "mean_absolute_difference_as_percent_of_the_mean_size": 2.0, "mean_absolute_difference_in_changes_between_members_as_percent_of_their_mean_size": 21.1}, "B2GP-PLYP-D3(BJ) against ωB97M-V": {"on_each_member's_sign": {"agree": 3, "disagree": 0}, "on_each_pair's_order": {"agree": 3, "disagree": 0}, "mean_difference": -0.09, "mean_absolute_difference_as_percent_of_the_mean_size": 1.2, "mean_absolute_difference_in_changes_between_members_as_percent_of_their_mean_size": 13.8}, "CCSD(T) against ωB97M-V": {"on_each_member's_sign": {"agree": 3, "disagree": 0}, "on_each_pair's_order": {"agree": 3, "disagree": 0}, "mean_difference": 0.123, "mean_absolute_difference_as_percent_of_the_mean_size": 1.8, "mean_absolute_difference_in_changes_between_members_as_percent_of_their_mean_size": 17.2}}}, {"quantity": "the threshold at 0 K of dissociative attachment, with the electron on what remains, in eV", "methods_and_checks": ["A threshold is the least energy that an electron has to bring for the parts at rest, with no barrier or resonance calculated, and a negative one means that the step gives out energy. Single points in PySCF, in a triple-zeta basis with diffuse functions (quadruple zeta for CCSD(T)), on ωB97X-D3(BJ) structures, with a shared spin–orbit shift and, unless the value is vertical, zero-point energy. A member may never have been made. Each ion has the lowest form that any start reached. Other isomers weren't searched for, and may lie lower. Thresholds of attachment aren't checked against measurements."], "members": [{"member": "e⁻ + TiH → Ti⁻ + H", "ωB97M-V": 2.21, "PBE0-D3(BJ)": 2.17, "r²SCAN-D4": 2.16, "B2GP-PLYP-D3(BJ)": 2.21, "CCSD(T)": 2.2}, {"member": "e⁻ + TiHCl → TiCl⁻ + H", "ωB97M-V": 1.68, "PBE0-D3(BJ)": 1.67, "r²SCAN-D4": 1.8, "B2GP-PLYP-D3(BJ)": 1.61, "CCSD(T)": 1.6}, {"member": "e⁻ + TiHCl3 → TiCl3⁻ + H", "note": "ωB97M-V is 0.46 eV from CCSD(T) for this value, so the main value is unsure. CCSD(T) is unsure, since its triples move it by 0.69 eV for this value.", "ωB97M-V": -0.16, "PBE0-D3(BJ)": -0.04, "r²SCAN-D4": 0.43, "B2GP-PLYP-D3(BJ)": 0.16, "CCSD(T)": 0.3}], "agreement": {"margin": 0.05, "all methods": {"on_each_member's_sign": {"agree": 2, "disagree": 1}, "on_each_pair's_order": {"agree": 3, "disagree": 0}}, "PBE0-D3(BJ) against ωB97M-V": {"on_each_member's_sign": {"agree": 2, "disagree": 0, "too_close_to_tell": 1}, "on_each_pair's_order": {"agree": 3, "disagree": 0}, "mean_difference": 0.0233, "mean_absolute_difference_as_percent_of_the_mean_size": 4.2, "mean_absolute_difference_in_changes_between_members_as_percent_of_their_mean_size": 6.8}, "r²SCAN-D4 against ωB97M-V": {"on_each_member's_sign": {"agree": 2, "disagree": 1}, "on_each_pair's_order": {"agree": 3, "disagree": 0}, "mean_difference": 0.22, "mean_absolute_difference_as_percent_of_the_mean_size": 18.8, "mean_absolute_difference_in_changes_between_members_as_percent_of_their_mean_size": 27.0}, "B2GP-PLYP-D3(BJ) against ωB97M-V": {"on_each_member's_sign": {"agree": 2, "disagree": 1}, "on_each_pair's_order": {"agree": 3, "disagree": 0}, "mean_difference": 0.0833, "mean_absolute_difference_as_percent_of_the_mean_size": 9.6, "mean_absolute_difference_in_changes_between_members_as_percent_of_their_mean_size": 16.5}, "CCSD(T) against ωB97M-V": {"on_each_member's_sign": {"agree": 2, "disagree": 1}, "on_each_pair's_order": {"agree": 3, "disagree": 0}, "mean_difference": 0.123, "mean_absolute_difference_as_percent_of_the_mean_size": 13.6, "mean_absolute_difference_in_changes_between_members_as_percent_of_their_mean_size": 22.8}}}]}